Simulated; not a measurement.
{"material": "Cu₂As on GaN(000-1)", "family": "contacts to nitride semiconductors", "design": {"semiconductor": "GaN", "face": "(000-1)", "contact": "Cu2As"}, "name": "Cu₂As on GaN(000-1)", "semiconductor": "GaN", "semiconductor_face": "(000-1)", "contact": "Cu2As", "contact_structure": "relaxed from COD 1527863", "contact_space_group": "P4/nmm", "spin": "none, so any magnetic order is left out", "terminating_element": null, "segregated_element": null, "method": "Periodic cells of alternating semiconductor and contact, each with two interfaces and its own orientation of the contact, which takes the strain. The learned potential PET-MAD chose each cell's endings and arrangement. Our DFT code then relaxed all but the semiconductor's middle in r²SCAN (PAW, 480 eV). A barrier joins r²SCAN's Fermi level to the bulk's HSE06 band edges through the electrostatic potential in that middle, with spin–orbit coupling in the valence edge. It is the named face's, and the interface energy is the mean of that face's and the opposite one's. The interface energy is against the bulk semiconductor and the strained contact, whose strain energy is the learned potential's, at the chemical potentials given, which are in the middle of any range that is left free, and against the pure element for any added atoms. That with no reservoir has each cell at the potentials that favour it least, of those that the two crystals allow. A relaxation has settled once its forces are under 0.12 eV/Å and the next step promises under 0.03 eV, or once they are under 0.35 eV/Å and two steps have gained under 0.03 eV.", "check_against_measurements": {"summary": "This method failed its comparison with measurements on such contacts. Against published electron barriers of 13 contacts on GaN and AlN, it was 1.16 eV off (root mean square), though studies of n-type and p-type layers differ by more than that among themselves. Within one study, the difference between two contacts was 1.00 eV off, which is worse than the 0.42 eV of predicting none. AlGaN₂, BN, most compounds and interface energies are unchecked. That comparison came before the search was made to favour stoichiometric faces, and a rerun of most of its cases was still worse than predicting none. The calculated gaps of GaN and AlN are 3.15 and 5.61 eV, against a measured 3.43 (Liu et al., MRS Proceedings) and 6.02 (Physical Review B 82, 075208, 2010). So these values are this method's, and aren't known to be a real contact's.", "properties": {}}, "notes": ["with one cell, the barrier is that of the arrangement found, and another search could give a different one", "on this polar face the barrier is rough, as the potential's slope in the semiconductor's middle is followed in a straight line to the face", "arsenic's chemical potential is against its layers as r²SCAN relaxed them, which lie much further apart than in grey arsenic", "every interface is clean and at 0 K; the search lets the outer 3 to 4 Å of each crystal mix, which for a reactive metal can take up most or all of the contact, as that may be only 11 Å thick", "the search is short and can miss the lowest arrangement, and the barriers have no image lowering or band bending", "the k-mesh is shifted to leave out the zone's centre, so states at a band's very edge aren't sampled; a negative barrier means that the Fermi level lies in the band, and its size is rough", "VASP supplied the band edges' small steps from the k-mesh to the true extrema, and the spin–orbit shift", "in choosing the cells, any more or less N than a stoichiometric face has was priced at whichever end of the semiconductor's range of chemical potentials favours it least", "the search could add or remove outer atoms, so the element that meets the contact needn't be the one that usually ends this face"], "electron_barrier_eV": 2.19, "hole_barrier_eV": 0.96, "hse06_band_gap_eV": 3.15, "interface_energy_J_per_m2": 1.23, "interface_energy_with_no_reservoir_J_per_m2": 1.23, "values_are": "means over the cells", "cells_without_a_result": 0, "barrier_standard_error_eV": 0.27, "barrier_standard_error_is": "from the 0.27 eV by which such a contact's cells usually scatter", "chemical_potentials_against_the_elements_eV": {"Ga": -0.65, "N": -0.65, "Cu": 0.01, "As": 0.01}, "cells": [{"contact_face": "(001)", "contact_strains_percent": [3.3, -0.6], "area_angstrom2": 44.0, "formula": "As15Cu31Ga45N45", "electron_barrier_eV": 2.19, "hole_barrier_eV": 0.96, "interface_energy_J_per_m2": 1.23, "rough_electron_barrier_at_the_opposite_face_eV": 0.87, "k_mesh": [6, 4, 1], "largest_force_eV_per_angstrom": 0.082, "relaxation_settled": true, "thickest_mixed_layer_angstrom": 0.0, "contact_atoms": 46, "contact_atoms_over_3.6_angstrom_from_the_semiconductors": 36, "structure_from_the_learned_potential": {"lattice_angstrom": [[4.783, 2.761, 0.0], [-6.377, 5.523, 0.0], [2.031, -2.795, 38.679]], "species": ["Cu", "Cu", "Cu", "Cu", "Cu", "Cu", "As", "As", "Cu", "As", "Ga", "Ga", "Ga", "Ga", "Ga", "N", "N", "N", "N", "N", "Ga", "Ga", "Ga", "Ga", "Ga", "N", "N", "N", "N", "N", "Ga", "Ga", "Ga", "Ga", "Ga", "N", "N", "N", "N", "N", "Ga", "Ga", "Ga", "Ga", "Ga", "N", "N", "N", "N", "N", "Ga", "Ga", "Ga", "Ga", "Ga", "N", "N", "N", "N", "N", "Ga", "Ga", "Ga", "Ga", "Ga", "N", "N", "N", "N", "N", "Ga", "Ga", "Ga", "Ga", "Ga", "N", "N", "N", "N", "N", "Ga", "Ga", "Ga", "Ga", "Ga", "N", "N", "N", "N", "N", "Ga", "Ga", "Ga", "Ga", "Ga", "N", "N", "N", "N", "N", "Cu", "Cu", "Cu", "Cu", "Cu", "Cu", "As", "As", "As", "Cu", "Cu", "Cu", "Cu", "Cu", "Cu", "As", "As", "As", "Cu", "Cu", "Cu", "Cu", "Cu", "Cu", "As", "As", "As", "Cu", "Cu", "Cu", "Cu", "Cu", "Cu", "As", "As", "As"], "cartesian_positions_angstrom": [[-4.986, 6.033, -14.745], [-3.646, 3.705, -14.739], [2.474, 4.215, -14.622], [0.103, 2.791, -14.618], [-2.451, 7.474, -14.564], [-1.124, 5.184, -14.552], [-1.787, 3.3, -13.152], [1.968, 2.326, -13.155], [-3.169, 5.537, -13.087], [-0.582, 7.03, -12.834], [-1.598, 2.79, -10.731], [1.62, 2.737, -10.731], [-0.03, 5.582, -10.685], [-1.554, 8.223, -10.685], [-3.203, 5.508, -10.667], [0.028, 3.708, -10.145], [3.229, 3.686, -10.145], [1.582, 0.917, -10.027], [-3.194, 3.665, -10.027], [-1.63, 6.418, -9.966], [0.01, 3.689, -8.125], [3.203, 3.681, -8.124], [1.59, 0.916, -8.07], [-3.191, 3.675, -8.07], [-1.609, 6.431, -8.029], [1.602, 2.772, -7.498], [-1.578, 2.758, -7.498], [4.775, 2.762, -7.461], [-0.0, 5.51, -7.46], [-3.205, 5.509, -7.44], [-3.194, 5.518, -5.485], [-1.587, 2.758, -5.518], [0.003, 5.515, -5.497], [-0.004, 0.004, -5.497], [1.596, 2.767, -5.518], [-4.786, 6.45, -4.88], [-3.183, 3.673, -4.881], [-1.593, 6.442, -4.88], [3.184, 3.683, -4.882], [0.0, 3.675, -4.882], [-4.783, 6.443, -2.917], [-3.188, 3.682, -2.917], [-1.594, 6.443, -2.917], [3.188, 3.682, -2.917], [0.0, 3.682, -2.917], [-3.188, 5.522, -2.277], [-1.594, 2.761, -2.277], [0.0, 5.522, -2.277], [0.0, 0.0, -2.277], [1.594, 2.761, -2.277], [-3.188, 5.522, -0.32], [-1.594, 2.761, -0.32], [0.0, 5.522, -0.32], [0.0, 0.0, -0.32], [1.594, 2.761, -0.32], [-4.783, 6.443, 0.32], [-3.188, 3.682, 0.32], [-1.594, 6.443, 0.32], [3.188, 3.682, 0.32], [0.0, 3.682, 0.32], [-4.783, 6.443, 2.277], [-3.188, 3.682, 2.277], [-1.594, 6.443, 2.277], [3.188, 3.682, 2.277], [0.0, 3.682, 2.277], [-3.188, 5.522, 2.917], [-1.594, 2.761, 2.917], [0.0, 5.522, 2.917], [0.0, 0.0, 2.917], [1.594, 2.761, 2.917], [-3.188, 5.524, 4.875], [-1.594, 2.762, 4.876], [0.002, 5.525, 4.873], [0.001, 0.002, 4.876], [1.598, 2.764, 4.872], [-4.782, 6.448, 5.502], [-3.189, 3.682, 5.506], [-1.593, 6.443, 5.504], [3.188, 3.682, 5.51], [0.002, 3.682, 5.5], [1.596, 0.926, 7.463], [0.003, 3.682, 7.459], [-3.187, 3.682, 7.47], [-1.59, 6.445, 7.465], [3.186, 3.682, 7.475], [-3.189, 5.527, 8.08], [-1.587, 2.766, 8.08], [0.005, 0.004, 8.078], [-0.001, 5.515, 8.094], [1.585, 2.762, 8.108], [-3.17, 5.527, 10.045], [0.011, 5.531, 10.061], [0.017, 0.017, 10.045], [-1.577, 2.769, 10.047], [1.607, 2.769, 10.081], [-3.177, 3.681, 10.621], [-1.59, 6.458, 10.646], [3.202, 3.692, 10.62], [-4.773, 6.439, 10.704], [-0.014, 3.675, 10.771], [-1.82, 6.85, 12.541], [-3.098, 3.409, 12.529], [3.094, 3.756, 12.535], [-0.635, 4.535, 12.571], [-4.399, 5.821, 12.56], [0.613, 2.413, 12.641], [-2.523, 5.158, 14.099], [1.28, 4.295, 14.111], [0.101, 0.484, 14.111], [-0.052, 6.581, 14.259], [2.621, 2.022, 14.262], [-1.318, 2.801, 14.274], [0.349, 0.524, 16.506], [-2.362, 5.101, 16.501], [1.253, 4.099, 16.504], [-0.036, 6.461, 16.664], [-1.058, 2.795, 16.658], [2.619, 1.841, 16.661], [-4.275, 5.547, 18.308], [-0.563, 4.614, 18.31], [3.169, 3.701, 18.209], [-1.882, 6.928, 18.271], [-2.954, 3.246, 18.224], [0.767, 2.322, 18.334], [0.212, 0.477, 19.912], [-2.426, 5.073, 19.909], [1.332, 4.185, 19.889], [-0.002, 6.46, 20.014], [-1.184, 2.735, 20.017], [2.692, 1.927, 20.017], [0.388, 0.551, 22.313], [-2.277, 5.149, 22.31], [1.259, 4.114, 22.28], [-0.024, 6.462, 22.413], [-0.995, 2.815, 22.434], [2.642, 1.838, 22.415]]}, "structure_relaxed_in_r2scan": {"lattice_angstrom": [[4.783, 2.761, 0.0], [-6.377, 5.523, 0.0], [2.025, -2.779, 38.744]], "species": ["Cu", "Cu", "Cu", "Cu", "Cu", "Cu", "As", "As", "Cu", "As", "Ga", "Ga", "Ga", "Ga", "Ga", "N", "N", "N", "N", "N", "Ga", "Ga", "Ga", "Ga", "Ga", "N", "N", "N", "N", "N", "Ga", "Ga", "Ga", "Ga", "Ga", "N", "N", "N", "N", "N", "Ga", "Ga", "Ga", "Ga", "Ga", "N", "N", "N", "N", "N", "Ga", "Ga", "Ga", "Ga", "Ga", "N", "N", "N", "N", "N", "Ga", "Ga", "Ga", "Ga", "Ga", "N", "N", "N", "N", "N", "Ga", "Ga", "Ga", "Ga", "Ga", "N", "N", "N", "N", "N", "Ga", "Ga", "Ga", "Ga", "Ga", "N", "N", "N", "N", "N", "Ga", "Ga", "Ga", "Ga", "Ga", "N", "N", "N", "N", "N", "Cu", "Cu", "Cu", "Cu", "Cu", "Cu", "As", "As", "As", "Cu", "Cu", "Cu", "Cu", "Cu", "Cu", "As", "As", "As", "Cu", "Cu", "Cu", "Cu", "Cu", "Cu", "As", "As", "As", "Cu", "Cu", "Cu", "Cu", "Cu", "Cu", "As", "As", "As"], "cartesian_positions_angstrom": [[-5.0, 6.03, -14.76], [-3.646, 3.71, -14.773], [2.495, 4.208, -14.606], [0.107, 2.814, -14.622], [-2.449, 7.466, -14.6], [-1.128, 5.189, -14.592], [-1.785, 3.321, -13.157], [1.977, 2.309, -13.159], [-3.169, 5.53, -13.102], [-0.569, 7.045, -12.82], [-1.608, 2.797, -10.747], [1.621, 2.73, -10.748], [-0.033, 5.589, -10.689], [-1.552, 8.223, -10.69], [-3.205, 5.512, -10.685], [0.026, 3.709, -10.145], [3.226, 3.689, -10.144], [1.582, 0.917, -10.018], [-3.197, 3.67, -10.019], [-1.636, 6.418, -9.956], [0.011, 3.691, -8.142], [3.203, 3.684, -8.141], [1.59, 0.917, -8.076], [-3.192, 3.678, -8.076], [-1.61, 6.433, -8.033], [1.603, 2.776, -7.491], [-1.576, 2.76, -7.491], [4.773, 2.766, -7.451], [0.001, 5.509, -7.451], [-3.205, 5.511, -7.428], [-3.195, 5.518, -5.485], [-1.586, 2.759, -5.521], [0.002, 5.514, -5.498], [-0.005, 0.005, -5.498], [1.597, 2.768, -5.521], [-4.786, 6.451, -4.875], [-3.183, 3.673, -4.875], [-1.592, 6.443, -4.874], [3.185, 3.685, -4.877], [0.002, 3.676, -4.877], [-4.783, 6.443, -2.917], [-3.188, 3.682, -2.917], [-1.594, 6.443, -2.917], [3.188, 3.682, -2.917], [0.0, 3.682, -2.917], [-3.188, 5.522, -2.277], [-1.594, 2.761, -2.277], [0.0, 5.522, -2.277], [0.0, 0.0, -2.277], [1.594, 2.761, -2.277], [-3.188, 5.522, -0.32], [-1.594, 2.761, -0.32], [0.0, 5.522, -0.32], [0.0, 0.0, -0.32], [1.594, 2.761, -0.32], [-4.783, 6.443, 0.32], [-3.188, 3.682, 0.32], [-1.594, 6.443, 0.32], [3.188, 3.682, 0.32], [0.0, 3.682, 0.32], [-4.783, 6.443, 2.277], [-3.188, 3.682, 2.277], [-1.594, 6.443, 2.277], [3.188, 3.682, 2.277], [0.0, 3.682, 2.277], [-3.188, 5.522, 2.917], [-1.594, 2.761, 2.917], [0.0, 5.522, 2.917], [0.0, 0.0, 2.917], [1.594, 2.761, 2.917], [-3.184, 5.521, 4.878], [-1.592, 2.759, 4.878], [0.004, 5.522, 4.875], [0.003, -0.001, 4.878], [1.599, 2.761, 4.873], [-4.778, 6.445, 5.499], [-3.186, 3.68, 5.504], [-1.588, 6.441, 5.502], [3.191, 3.679, 5.504], [0.005, 3.681, 5.496], [1.602, 0.921, 7.459], [0.008, 3.678, 7.453], [-3.182, 3.678, 7.469], [-1.584, 6.439, 7.464], [3.195, 3.679, 7.469], [-3.183, 5.523, 8.08], [-1.579, 2.763, 8.076], [0.013, -0.002, 8.076], [0.006, 5.508, 8.097], [1.594, 2.76, 8.101], [-3.161, 5.523, 10.045], [0.024, 5.522, 10.065], [0.028, 0.006, 10.042], [-1.572, 2.761, 10.042], [1.625, 2.764, 10.065], [-3.166, 3.676, 10.623], [-1.578, 6.445, 10.658], [3.214, 3.686, 10.616], [-4.767, 6.439, 10.704], [-0.003, 3.655, 10.787], [-1.852, 6.883, 12.537], [-3.078, 3.396, 12.525], [3.094, 3.76, 12.526], [-0.644, 4.581, 12.541], [-4.408, 5.784, 12.542], [0.603, 2.425, 12.536], [-2.522, 5.162, 14.112], [1.302, 4.298, 14.096], [0.1, 0.506, 14.11], [-0.052, 6.587, 14.242], [2.604, 2.004, 14.237], [-1.276, 2.827, 14.26], [0.299, 0.509, 16.515], [-2.377, 5.101, 16.513], [1.26, 4.133, 16.506], [-0.051, 6.465, 16.653], [-1.077, 2.787, 16.647], [2.604, 1.853, 16.646], [-4.277, 5.548, 18.286], [-0.569, 4.618, 18.312], [3.156, 3.702, 18.236], [-1.898, 6.932, 18.286], [-2.963, 3.244, 18.252], [0.761, 2.33, 18.332], [0.22, 0.483, 19.921], [-2.435, 5.075, 19.916], [1.31, 4.173, 19.907], [-0.025, 6.476, 20.038], [-1.171, 2.738, 20.03], [2.642, 1.878, 20.044], [0.372, 0.52, 22.336], [-2.32, 5.186, 22.337], [1.256, 4.134, 22.303], [-0.029, 6.491, 22.462], [-1.022, 2.83, 22.485], [2.666, 1.853, 22.464]]}}], "run_times": ["structure search with the learned potential PET-MAD (136 atoms): 861 s on 16 vCPUs (AMD EPYC).", "r²SCAN relaxation in our DFT code (136 atoms): 243 s on 16 vCPUs (Intel Xeon).", "r²SCAN single point in our DFT code (136 atoms): 1,445 s on 16 vCPUs (Intel Xeon)."]}